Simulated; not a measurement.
{"property": "XPS core-level shifts at a defect", "host": "hafnon, HfSiO₄", "formula": "HfSiO4", "space_group": "I4_1/amd", "defect": "F on a site of O next to a vacancy of O", "symbol": "F_O–v_O(+1)", "charge": 1, "series": ["Core-level shifts of F in hafnon, HfSiO₄", "Core-level shifts of the host's atoms around a guest on a site of O next to a vacancy of O in hafnon, HfSiO₄"], "method": "Every value is calculated by DFT, and not measured, in the plane-wave PAW program VASP 6.6.1. The cell has 180 sites, on a lattice from r²SCAN in our DFT code, with one mean-value k-point, a cutoff of 410 eV and the PAW files F, Hf_sv_GW, O and Si_GW. The start is the lowest state of this charge in an earlier search of many sites, shapes and spins, in r²SCAN and HSE06. Its relaxation is in the meta-GGA r²SCAN, as a closed shell. That state's bonds, charges and core levels are used to choose at most three atoms, within 5.5 Å of the defect. On that structure, r²SCAN, the screened hybrid HSE06 and the GGA PBEsol give each one's binding energy as the difference of two total energies (ΔSCF), without and with a whole core hole. Its electron leaves the cell, the valence electrons relax, and the atoms and the other core electrons are held. The hole has no spin, and there is no spin–orbit coupling. Such an energy holds a constant of the PAW file, so only its shift is given, from a reference in the same supercell. Our own code aligns each cell with the perfect one by its far atoms' core levels, and takes out the potential of a charged defect's images, as Kumagai and Oba's point charges (Phys. Rev. B 89, 195205) in the crystal's calculated static permittivity. Bader charges are from critic2, with the smooth valence density summed in the whole density's basins, so they can differ from all-electron ones. The warm-ups start from neutral atoms' density, which in a charged cell draws a harmless warning from VASP's mixer (BRMIX).", "definitions": "A positive shift is to a higher binding energy. It's that between two peaks of one sample, with one Fermi level, in the limit of few defects. A defect that moves the Fermi level also moves all the peaks together, which isn't counted. A charged defect's own potential is counted, with no screening by free carriers or by a nearby defect of the other sign. The initial-state part is from the Kohn–Sham core level in the ground state, and the screening part is the rest, which is negative where the electrons screen the hole better than at the reference. The final state is the one that an SCF with a closed shell reached, and there are no satellites, widths or intensities. Few atoms lie beside a dilute defect, so a shift doesn't show that its peak could be seen. A small v is a vacancy.", "lab_check": "This method missed its lab check, whose mark was a mean miss of 25%. On 36 shifts of a host's atom with one or two known bonds changed, r²SCAN's mean miss was 0.63 eV, or 56% of the measured shifts' mean size (59% in HSE06 and 52% in PBEsol). Of the 34 that were measured at 0.3 eV or more, it gave 33 the right sign and 1 almost no shift, but it gave the smaller shift of Si–H in silicon the wrong sign. All are lines of O, C, Si, Ge or As, so no metal's line was checked, and none was measured at a lone defect in a bulk crystal. They are of the same bond at a surface, at an interface or in a film, where its strain, screening and charge differ. Our shift was too large in 13 of the 14 where our defect was charged (mostly O–H), and too small in 15 of the 22 where it was neutral. On 6 shifts between two forms of a guest, mostly in heavily doped or implanted samples, r²SCAN's mean miss was 2.55 eV (89%), with every sign right. Most of that miss is from two shifts in SiO₂ between forms of opposite charge, which it made about 2.5 times too large.", "known_error": "In our tests in r²SCAN, a cell about twice as large moved 35 shifts at 16 charged defects by a mean 0.02 eV (1.5% of their mean size) and at most 0.08, and 12 shifts at 6 neutral ones by a mean 0.04 eV (6%) and at most 0.15, at a deep defect in silicon. A cutoff of 600 eV with harder PAW files for the light elements moved 20 shifts by a mean 0.01 eV (0.7%). Like atoms' core levels in the perfect cells differ by up to 0.04 eV, and mostly by under 0.01, so a shift of under 0.1 eV means little. Searching 61 defects again, with three times the random moves, found a lower state at 7 of their 183 stable charges (4%).", "notes": ["In our tests on a few gas molecules, the frozen core of this PAW file for Si made Si 2p shifts about 10% larger than all-electron ΔSCF's in PySCF with bonds to F or Cl, and about 20% with bonds to O."], "lines": [{"line": "F 1s", "atom": "F1", "which": "the defect's own F", "neighbours_in_r²SCAN": "1 Si at 1.79 Å and 2 Hf at 2.25 to 2.46 Å", "Bader_charge_in_r²SCAN_e": -0.86, "against": "the line of F_O(+1) in the same crystal", "shift_eV": {"r²SCAN": -1.16, "HSE06": -1.19, "PBEsol": -1.11}, "agreement_between_methods": "The three methods agree on the sign. They span 0.08 eV, or 7% of their mean size.", "parts_in_r²SCAN_eV": {"initial_state": -0.74, "screening": -0.42}, "alignment_and_images_included_in_r²SCAN_eV": -0.04, "reference_sites_in_r²SCAN": [{"neighbours": "1 Si at 1.68 Å and 2 Hf at 2.28 to 2.52 Å", "Bader_charge_e": -0.86}]}, {"line": "Si 2p", "atom": "Si2", "which": "the Si whose bonds the defect changes most, or one of several such, which is on or near a site of its own, 1.3 Å from the nearest part of the defect", "neighbours_in_r²SCAN": "2 O at 1.65 Å and 1 F at 1.79 Å", "Bader_charge_in_r²SCAN_e": 1.84, "against": "the line of Si in the perfect crystal", "shift_eV": {"r²SCAN": -0.11, "HSE06": -0.03, "PBEsol": 0.02}, "agreement_between_methods": "The three methods don't settle the sign, as at least one is within 0.1 eV of zero. They span 0.13 eV.", "parts_in_r²SCAN_eV": {"initial_state": 0.41, "screening": -0.52}, "alignment_and_images_included_in_r²SCAN_eV": 0.24, "reference_sites_in_r²SCAN": [{"neighbours": "4 O at 1.62 Å", "Bader_charge_e": 3.19}]}, {"line": "O 1s", "atom": "O7", "which": "of the O at and around the defect, the one with the largest initial-state shift, which is on or near a site of its own, 2.4 Å from the nearest part of the defect", "neighbours_in_r²SCAN": "1 Si at 1.65 Å and 2 Hf at 2.12 to 2.24 Å", "Bader_charge_in_r²SCAN_e": -1.49, "against": "the line of O in the perfect crystal", "shift_eV": {"r²SCAN": 0.44, "HSE06": 0.45, "PBEsol": 0.42}, "agreement_between_methods": "The three methods agree on the sign. They span 0.03 eV, or 7% of their mean size.", "parts_in_r²SCAN_eV": {"initial_state": 0.54, "screening": -0.1}, "alignment_and_images_included_in_r²SCAN_eV": 0.22, "reference_sites_in_r²SCAN": [{"neighbours": "1 Si at 1.62 Å and 2 Hf at 2.12 to 2.26 Å", "Bader_charge_e": -1.48}]}], "structure_in_r²SCAN": {"shape": "One F lies on a 3-fold site of O, with 1 Si at 1.79 Å and 2 Hf at 2.25 to 2.46 Å. A 3-fold site of O is empty, 2.63 Å from the F.", "largest_force_eV_per_Å": 0.03, "triplet_above_the_closed_shell_at_this_structure_and_k_point_eV": 3.77, "nearest_and_most_shifted_atoms": {"columns": "atom, x, y and z (Å from the defect's middle), Bader charge (e), and initial-state shift (eV; F 1s, Hf 4f, O 1s and Si 2p) from its own site in the perfect crystal, or for one of the defect's own atoms from its reference", "rows": ["F1 0.609 -0.583 -1.008 -0.86 -0.74", "Si2 -0.764 -0.373 0.129 +1.84 +0.41", "Hf3 -0.615 2.690 1.400 +2.67 +0.48", "Hf4 2.787 -0.630 -1.551 +2.74 +0.53", "O5 -0.634 -1.747 1.028 -1.50 +0.34", "Hf6 -0.610 -0.679 2.981 +2.68 +0.23", "O7 -0.610 1.424 3.245 -1.49 +0.54", "O8 -1.779 -0.589 -1.157 -1.48 +0.34", "Hf9 -0.671 -0.628 -3.107 +2.75 +0.44", "O10 1.452 -0.631 -3.391 -1.48 +0.39", "O11 2.686 0.578 0.332 -1.48 +0.34", "O12 2.678 -1.834 0.332 -1.48 +0.33", "O13 1.445 -0.605 2.492 -1.49 +0.33", "O14 0.599 2.629 -0.473 -1.49 +0.41", "O15 -1.820 2.641 -0.481 -1.48 +0.38", "O16 -2.675 -0.607 2.508 -1.49 +0.32", "O17 4.790 -0.632 -1.151 -1.46 +0.49"]}, "references": {"F_O(+1)": "One F lies on a 3-fold site of O, with 1 Si at 1.68 Å and 2 Hf at 2.28 to 2.52 Å."}, "primitive_cell_Å": ["3.2906 3.2906 2.9854", "-3.2906 -3.2906 2.9854", "3.2906 -3.2906 -2.9854"], "supercell_matrix": [[3, 1, 1], [-1, 0, 2], [-2, -3, -2]], "nearest_image_Å": 13.7}, "run_times": ["r²SCAN relaxation in VASP, with core levels and a triplet's single point, 2 runs (179 to 180 atoms): 2,071 to 2,757 s each on 16 vCPUs (AMD EPYC).", "r²SCAN relaxation of the perfect cell in VASP, with core levels (180 atoms): 632 s on 16 vCPUs (AMD EPYC).", "r²SCAN single point in VASP, and its Bader charges in critic2, 3 runs (179 to 180 atoms): 324 to 448 s each on 16 vCPUs (AMD EPYC, Intel Xeon).", "r²SCAN single points without a core hole and with each, in VASP, from a semilocal warm-up, 4 runs (179 to 180 atoms): 662 to 1,729 s each on 16 vCPUs (AMD EPYC).", "HSE06 single point without a core hole, in VASP, from a semilocal warm-up, 3 runs (179 to 180 atoms): 2,111 to 3,556 s each on 16 vCPUs (AMD EPYC).", "HSE06 single point with a core hole, in VASP, from a semilocal warm-up, 6 runs (179 to 180 atoms): 2,060 to 3,830 s each on 16 vCPUs (AMD EPYC).", "PBEsol single points without a core hole and with each, in VASP, from a semilocal warm-up, 4 runs (179 to 180 atoms): 499 to 907 s each on 16 vCPUs (AMD EPYC, Intel Xeon).", "PBEsol single point without a core hole, in VASP, from a semilocal warm-up (180 atoms): 259 s on 16 vCPUs (AMD EPYC)."]}